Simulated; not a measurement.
{"formula": "CoNi2CuN", "space_group": "P4/mmm", "property": "relaxed structure and formation energy", "method": {"name": "r²SCAN", "program": "dft", "known_error": "On magnetic metals in our tests, it missed measured formation enthalpies by 0.08 eV per atom and volumes by 2% on average. Its competing phases and elements may have used any of our builds. Put on one zero, their energies agreed within 0.13 meV per atom in nine of ten, but about one magnetic run in fifty ended in another state."}, "notes": ["A learned potential took the relaxation's first steps, and DFT finished it. No distortion of lower symmetry was looked for, except any that an order of spins or orbitals brings, so the crystal may be unstable against one.", "The hull is built from a list of measured and predicted phases of these elements, in the same method. Most of those were relaxed by a learned potential and then loosely by DFT, which in a few left the potential's cell as it was.", "In our tests the cohesive energies of 22 transition metals missed by 0.4 eV per atom on average, and a compound carries its elements' errors in proportion.", "The states at the Fermi level are averaged over about 0.1 eV.", "Our list of phases has no other structure of this formula, so none was compared.", "r²SCAN can give a metal moments that are too large, or that the real one lacks, and can choose the wrong order."], "structure": {"cell": {"a": 3.722, "c": 3.699}, "sites": [["Co", "1a", 0, 0, 0], ["Ni", "2e", 0, 0.5, 0.5], ["Cu", "1c", 0.5, 0.5, 0], ["N", "1b", 0, 0, 0.5]], "relaxed_in": "r²SCAN", "before_relaxation": {"source": "a calculated one from the Alexandria database", "space_group": "P4/mmm", "cell": {"a": 3.751, "c": 3.699}, "sites": [["Co", "1a", 0, 0, 0], ["Ni", "2e", 0, 0.5, 0.5], ["Cu", "1c", 0.5, 0.5, 0], ["N", "1b", 0, 0, 0.5]]}}, "values": {"formation_energy_eV_per_atom": 0.008, "energy_above_hull_meV_per_atom": 26, "cohesive_energy_eV_per_atom": 4.54, "band_gap_eV": 0.0, "states_at_fermi_level_per_eV_per_atom": 0.57, "unenhanced_sommerfeld_coefficient_mJ_per_K2_per_mol_of_atoms": 1.33, "density_g_per_cm3": 8.23, "volume_Å3_per_atom": 10.25, "magnetic_order": "ferromagnetic", "kind_of_order_is_decided_in_this_method": true, "net_moment_μB_per_formula_unit": 2.33, "dimensions_of_bonding": 3, "is_polar": false, "nearest_neighbours_Å": {"Co–N": 1.85, "Ni–N": 1.86, "Ni–Cu": 2.62}, "neighbours": {"Co": "2 N at 1.85 Å (180° apart), 8 Ni at 2.62 Å and 4 Cu at 2.63 Å", "Ni": "2 N at 1.86 Å (180° apart), 4 Co at 2.62 Å, 4 Cu at 2.62 Å and 4 Ni at 2.63 Å", "Cu": "8 Ni at 2.62 Å and 4 Co at 2.63 Å [cuboctahedron]", "N": "2 Co at 1.85 Å and 4 Ni at 1.86 Å [NCo₂Ni₄ octahedron]"}, "shortest_distances_of_other_pairs_Å": {"Co–Co": 3.7, "Cu–Cu": 3.7}, "lowest_mixture_of_other_formulas": [{"formula": "CoNi", "space_group": "Pmma", "share_of_atoms": 0.4, "formation_energy_eV_per_atom": -0.024, "structure_is_from": "our own calculations"}, {"formula": "Ni3CuN", "space_group": "Pm-3m", "share_of_atoms": 0.333, "formation_energy_eV_per_atom": -0.019, "structure_is_from": "the Materials Project"}, {"formula": "N2", "space_group": "Pa-3", "share_of_atoms": 0.133, "formation_energy_eV_per_atom": -0.016, "structure_is_from": "the Materials Project"}, {"formula": "Cu", "share_of_atoms": 0.133}], "energy_above_that_mixture_meV_per_atom": 26}, "notes_on_the_results": {"notes": ["The formation energy is relative to ferromagnetic fcc Co (lower in r²SCAN than its usual form), ferromagnetic fcc Ni, fcc Cu and N₂ molecules."]}, "run_times": {"relaxation_and_ground_state": ["The learned potential PET-OMat, first guess at the structure, which DFT may not use (5 atoms): 8 s on 4 vCPUs (AMD EPYC).", "r²SCAN single point, 11 runs: from 6 s (5 atoms, 864 k-points, light settings) to 23 s (10 atoms, 432 k-points, spin-polarised, light settings) on 4 vCPUs (AMD EPYC), summing to 2.6 min.", "r²SCAN single point, 3 runs (spin-polarised): from 13 s (10 atoms, 968 k-points) to 37 s (20 atoms, 484 k-points) on 16 vCPUs (AMD EPYC), summing to 70 s.", "r²SCAN relaxation (5 atoms, 686 k-points, spin-polarised, 6 steps): 18 s on 4 vCPUs (AMD EPYC).", "r²SCAN relaxation, 2 runs (spin-polarised): 20 s (10 atoms, 968 k-points, 6 steps) and 46 s (20 atoms, 484 k-points, 4 steps) on 16 vCPUs (AMD EPYC).", "r²SCAN single point with band energies (5 atoms, 1,936 k-points, bands at 370 k-points, spin-polarised): 9 s on 16 vCPUs (AMD EPYC).", "Together these used 51 vCPU-minutes."]}}